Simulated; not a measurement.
{"material": "amorphous Ta₄₅W₃₅Ti₂₀ oxide", "nominal_atomic_percent": {"O": 72.03, "Ta": 12.59, "Ti": 5.59, "W": 9.79}, "how_its_cells_were_made": "The learned potential PET-MAD-S 1.6 cooled 6 melts of about 101 atoms (starting temperature 4300 to 4500 K) at 95 to 99 K/ps, with its pressure corrected to DFT's, to 45% of their starting temperature, and then to 300 K in a few ps. VASP, in r²SCAN+rVV10 without spin, then relaxed each glass's atoms and volume at 0 K. Springs kept the hot anions from pairing. So fast a quench leaves more disorder than a real glass has, and the composition may really crystallise or unmix.", "cell": "Number 5 of 6. One cell's values scatter about the glass's.", "atoms_in_the_cell": {"O": 75, "Ta": 14, "Ti": 5, "W": 10}, "structure": {"method": "A learned potential's quench, last relaxed in r²SCAN+rVV10 by our DFT code.", "cubic_cell_side_angstrom": 11.408, "positions_angstrom": {"O": [[1.01, 6.55, 10.65], [6.62, 7.58, 11.04], [5.57, 9.93, 0.41], [9.42, 0.79, 0.28], [4.48, 4.44, 9.95], [5.49, 3.31, 0.88], [10.61, 10.14, 1.08], [2.49, 10.05, 7.69], [6.85, 10.16, 2.51], [10.64, 2.54, 1.84], [3.94, 4.38, 2.73], [1.72, 2.84, 2.59], [7.04, 5.37, 9.99], [4.89, 5.59, 6.11], [8.08, 5.13, 5.94], [8.61, 8.75, 1.12], [5.46, 9.54, 8.65], [6.66, 9.26, 5.56], [9.42, 0.64, 3.12], [7.53, 2.77, 2.72], [2.5, 9.21, 4.1], [2.29, 7.67, 8.77], [10.89, 1.62, 4.89], [6.63, 0.84, 0.88], [4.79, 10.42, 3.7], [4.38, 8.26, 6.88], [6.15, 5.25, 3.54], [0.94, 1.18, 7.51], [6.2, 7.71, 2.32], [9.84, 6.65, 9.94], [0.23, 10.51, 6.08], [5.77, 2.07, 9.67], [9.82, 9.54, 3.94], [4.92, 1.52, 2.84], [0.53, 5.34, 4.54], [4.96, 5.97, 0.81], [0.66, 8.25, 2.45], [3.01, 6.21, 3.89], [0.07, 8.9, 8.81], [3.48, 7.79, 1.91], [9.93, 6.9, 2.47], [10.24, 11.22, 8.38], [1.29, 11.4, 9.7], [9.06, 4.58, 8.52], [9.08, 11.28, 5.83], [9.6, 4.29, 3.45], [8.82, 2.08, 7.71], [4.93, 7.6, 4.26], [2.24, 3.77, 5.31], [3.3, 10.64, 1.78], [0.38, 11.12, 3.21], [1.55, 9.67, 0.58], [8.44, 2.67, 5.28], [8.31, 3.12, 10.63], [4.03, 0.91, 0.3], [0.17, 5.99, 7.88], [7.78, 0.24, 9.5], [2.62, 3.44, 0.2], [0.45, 2.65, 10.18], [0.72, 4.94, 1.95], [4.22, 2.15, 7.2], [6.86, 7.15, 7.63], [6.64, 3.6, 7.23], [3.4, 9.89, 10.14], [8.07, 9.62, 7.8], [2.2, 6.41, 6.4], [5.67, 3.13, 4.81], [10.65, 3.94, 6.46], [3.11, 1.88, 9.51], [10.67, 4.44, 0.07], [8.49, 5.32, 0.86], [4.63, 7.17, 9.47], [1.06, 1.05, 0.75], [1.72, 3.81, 7.92], [6.57, 0.62, 7.14]], "Ta": [[8.56, 0.15, 7.66], [10.76, 0.53, 1.67], [10.08, 5.15, 1.91], [2.01, 4.41, 3.54], [10.24, 8.78, 2.34], [5.73, 3.21, 2.89], [0.6, 10.6, 8.06], [4.28, 2.75, 11.01], [2.41, 11.11, 11.29], [0.78, 3.22, 0.81], [1.01, 4.94, 6.31], [4.63, 6.28, 2.76], [5.2, 11.29, 1.92], [7.82, 1.34, 10.97]], "Ti": [[6.3, 4.69, 5.47], [5.98, 9.17, 3.89], [8.92, 4.85, 10.53], [9.12, 2.5, 3.69], [3.77, 6.93, 5.68]], "W": [[6.53, 8.8, 7.36], [1.52, 2.28, 8.8], [8.93, 3.8, 6.93], [10.65, 11.3, 4.75], [0.06, 7.07, 9.32], [3.54, 8.86, 8.59], [6.83, 8.72, 0.94], [5.42, 5.94, 10.44], [5.8, 2.09, 7.81], [2.32, 9.06, 2.4]]}}, "density": {"method": "The volume that VASP's r²SCAN+rVV10 gave after the learned potential's quench.", "known_error": "It was 4% from the measured density (root mean square) in 45 oxide glasses and dense films.", "g_per_cm3": 6.5}, "thermal_conductivity": {"method": "Calculated by the harmonic theory of Allen and Feldman, in r²SCAN+rVV10 without spin, by our plane-wave PAW DFT code. That relaxed the cell's atoms again at its volume, to 0.003 eV/Å, and found its force constants by perturbation theory, at 500 eV and Γ. They were interpolated to 4×4×4 wavevectors, with the long-ranged forces of the Born charges. A mode's diffusivity sums its couplings to the others by the heat flux, and we gave that sum's delta function a Gaussian's standard deviation of 1.1 meV, which is four spacings of the lower half of the modes. The modes have Bose–Einstein statistics, and the structure is frozen at every temperature. Anharmonicity, the long free paths of sound waves, any electrons' heat and a film's interfaces are left out.", "known_error": "It usually reads low, and it failed its check on films. For about 55 bulk oxide glasses at room temperature, it gave a median 0.8 of the measured value, and 0.65 to 1.1 for eight in ten. About a quarter of those were measured as diffusivities, which we multiplied by our own heat capacities. For 19 oxide and nitride films the median was 0.8 too, but that range was 0.5 to 1.6, and it predicted the changes between one laboratory's films no better than assuming none. In–Zn and In–Ga–Zn oxides read 0.45 to 0.75, and no oxide of Hf or Zr could be checked. Other temperatures are nearly unchecked, and the cold values can be much lower still, as Si₃N₄'s was at 100 K.", "at_300_k_w_per_m_k": 0.606, "along_x_y_and_z_at_300_k_w_per_m_k": [0.591, 0.626, 0.6], "by_temperature_w_per_m_k": {"100 K": 0.315, "150 K": 0.424, "200 K": 0.503, "250 K": 0.561, "300 K": 0.606, "400 K": 0.666, "500 K": 0.702, "600 K": 0.725}}, "dielectric_response": {"method": "Perturbation theory in r²SCAN+rVV10 by our DFT code, on a shifted 2×2×2 mesh, with the ions' part from the harmonic modes at Γ. One soft mode can dominate that part in a cell.", "known_error": "These weren't themselves checked against measurements. In 356 oxide cells both constants were a median 2% above those of a method in VASP, whose static constant erred by about 25% against measured oxides. That one was 1.6 to 1.8 times too high for five of nine films with much La or Zr, and only 0.4 to 0.6 of the four highest measured constants, those of Nb₂O₅, SrTa₂O₆, LaLuO₃ and a bismuth borate.", "electronic_dielectric_constant": 4.24, "static_dielectric_constant": 18.8, "mean_born_charges_e": {"O": -2.33, "Ta": 6.54, "Ti": 5.18, "W": 5.72}}, "run_times": ["r²SCAN+rVV10 relaxation, perturbation theory with a field and Allen–Feldman sums in our DFT code (104 atoms): 597 s on 16 vCPUs (AMD EPYC)."]}